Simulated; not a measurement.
{"formula": "Sr3AgSi2", "space_group": "Pnma", "property": "electric field gradients and quadrupole couplings", "method": {"name": "r²SCAN", "program": "dft", "known_error": "In our tests on 74 crystals, 83 quadrupole couplings of various elements lay typically 10% from the measured ones, and within 25% four times in five, though small ones can be far off."}, "notes": ["The gradients are for atoms at rest. Vzz is the tensor's principal value of largest size. A coupling is the size of eQVzz/h, for the isotope's tabulated quadrupole moment Q (Stone, IAEA, INDC(NDS)-0833, 2021). A site's number counts its element's sites in the structure's order."], "caution": "Some of these results are doubtful; see the notes after them.", "structure": {"cell": {"a": 12.582, "b": 4.464, "c": 12.839}, "sites": [["Sr", "4c", 0.0586, 0.25, 0.1226], ["Sr", "4c", 0.2008, 0.25, 0.8065], ["Sr", "4c", 0.3802, 0.25, 0.0561], ["Ag", "4c", 0.1289, 0.25, 0.3694], ["Si", "4c", 0.3026, 0.25, 0.4851], ["Si", "4c", 0.468, 0.25, 0.8144]], "relaxed_in": "r²SCAN", "starting_structure": "a guess, made by putting other elements into a known structure and scaling its cell"}, "values": {"sites": {"Sr1": {"Vzz_1e21_V_per_m2": 3.74, "asymmetry": 0.76, "Vzz_axis": "towards a neighbouring Si", "isotope": "87Sr", "quadrupole_coupling_size_MHz": 27.6, "highest_NQR_line_MHz": 4.38}, "Sr2": {"Vzz_1e21_V_per_m2": -6.16, "asymmetry": 0.36, "Vzz_axis": "towards a neighbouring Si", "isotope": "87Sr", "quadrupole_coupling_size_MHz": 45.4, "highest_NQR_line_MHz": 7.5}, "Sr3": {"Vzz_1e21_V_per_m2": 7.21, "asymmetry": 0.23, "Vzz_axis": "at 54° to its shortest bond (to Ag)", "isotope": "87Sr", "quadrupole_coupling_size_MHz": 53.2, "highest_NQR_line_MHz": 8.82}, "Ag": {"Vzz_1e21_V_per_m2": 18.8, "asymmetry": 0.0}, "Si1": {"Vzz_1e21_V_per_m2": -1.38, "asymmetry": 0.3}, "Si2": {"Vzz_1e21_V_per_m2": 2.24, "asymmetry": 0.56}}}, "ground_state": {"method": "r²SCAN", "program": "dft", "energy_above_hull_meV_per_atom": 84, "magnetic_order": "none"}, "notes_on_the_results": {"notes": ["At Ag, Si1 and Si2, a coarser mesh of k-points may change the gradient by up to a quarter, or by 0.04 × 10²¹ V/m² where it is small."]}, "run_times": {"this_property": ["r²SCAN single point with electric field gradients, 2 runs (24 atoms): 24 s (126 k-points) and 35 s (264 k-points) on 16 vCPUs (Intel Xeon)."]}}